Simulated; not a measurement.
{"formula": "Pb2LaAgS4", "space_group": "Cmcm", "property": "orbital make-up of the electronic states", "method": {"name": "r²SCAN+rVV10, with Löwdin's projections of the states", "program": "our DFT code", "known_error": "In our tests on 61 crystals, our DFT code and VASP agreed within 0.05 eV on a centre and 1 point on a share nine times in ten, but another choice of orbitals often changes a share by 10 to 60% of itself, and typically moves a centre by 0.1 eV, or by 0.3 for an early metal's d and 0.7 for a metal's p."}, "notes": ["Our DFT code projects the states on free atoms' orbitals, made orthogonal by Löwdin's method, and our own script averages over energy, so counts and shares are approximate.", "A shell's centre is the mean energy of the middle 80% of its filled states, over all its element's atoms, and its marks are the means around their 10% and 90% points. Its count includes its share of the bonds, so a formally empty shell has one too.", "Energies are from the valence-band top, and states are counted down to −12 eV, or −17 for Pb 6s, Pb 6p, La 5d and S 3p. A shell may have gaps between its marks, so its centre is a mean and needn't be a level. Weight in a distant band can pull a mark far out, and the centre too.", "The shares of the highest filled and the lowest empty state are means over any states that are degenerate with them. Those within 0.3 eV can differ, since a flatter band nearby can outweigh that state.", "The rest of the states lies in shells that aren't named, such as most elements' outer s, or in no orbital, as between the atoms. Most metals' empty p shells aren't projected on, so their neighbours' counts and shares take in part of that weight.", "The d shell of La is wide enough to take in part of the neighbours' states, so its weight in the filled states can be too high.", "The f shell of La is empty in the free atom, so its count is mixed in from other states, and its weight in the filled states depends much on the projection.", "r²SCAN puts the empty f levels of La too low, so their share of the lowest empty states can be too high.", "These states are calculated without spin–orbit coupling, which would split Pb 6p.", "The remaining notes are on the crystal's structure and ground state.", "r²SCAN+rVV10 puts Cu's and Ag's filled d levels too high, so such a compound's gap is typically 0.6 to 1.1 eV too narrow, and can close.", "With spin–orbit coupling a gap in r²SCAN+rVV10 is usually too narrow, so it needn't be nearer the real one than the gap without."], "structure": {"cell": {"a": 4.058, "b": 13.685, "c": 14.298}, "sites": [["Ag", "4c", 0, 0.1485, 0.25], ["Pb", "8f", 0, 0.3693, 0.5553], ["La", "4c", 0, 0.8832, 0.25], ["S", "4a", 0, 0, 0], ["S", "4c", 0, 0.5347, 0.25], ["S", "8f", 0, 0.2888, 0.1289]], "relaxed_in": "r²SCAN+rVV10", "starting_structure": "a calculated one from the Alexandria database"}, "values": {"filled_shells": {"Ag 4d": {"electrons_per_atom": 9.8, "centre_eV": -3.93, "lower_mark_eV": -4.8, "upper_mark_eV": -1.9}, "Pb 6s": {"electrons_per_atom": 1.9, "centre_eV": -7.05, "lower_mark_eV": -9.8, "upper_mark_eV": -1.3}, "Pb 6p": {"electrons_per_atom": 1.5, "centre_eV": null, "lower_mark_eV": null, "upper_mark_eV": -1.5}, "La 5d": {"electrons_per_atom": 1.7, "centre_eV": null, "lower_mark_eV": null, "upper_mark_eV": -1.3}, "La 4f": {"electrons_per_atom": 0.2, "centre_eV": -1.72, "lower_mark_eV": -3.8, "upper_mark_eV": -0.6}, "S 3p": {"electrons_per_atom": 4.7, "centre_eV": -2.53, "lower_mark_eV": -5.1, "upper_mark_eV": -0.9}}, "shares_within_0.3_eV_of_the_valence_band_top_percent": {"S 3p": 65, "Pb 6s": 18, "Pb 6p": 6, "Ag 4d": 4, "La 4f": 2, "La 5d": 2, "the rest": 3}, "shares_within_0.3_eV_of_the_conduction_band_bottom_percent": {"Pb 6p": 40, "La 5d": 24, "S 3p": 10, "La 4f": 3, "Ag 4d": 1, "the rest": 21}, "shares_of_the_highest_filled_state_percent": {"S 3p": 68, "Pb 6s": 20, "Pb 6p": 5, "La 4f": 4, "the rest": 2}, "shares_of_the_lowest_empty_state_percent": {"La 5d": 39, "Pb 6p": 22, "S 3p": 13, "Ag 4d": 1, "the rest": 25}}, "ground_state": {"method": "r²SCAN+rVV10", "program": "our DFT code", "energy_above_hull_meV_per_atom": 62, "magnetic_order": "none"}, "notes_on_the_results": {"notes": ["Part of Pb 6p lies far down, among the s bands, which pull its lower mark down to −12.5 eV, and can pull its centre too, which comes out at −4.45 eV, so neither is given as a value.", "Part of La 5d lies far down, among the s bands, which pull its lower mark down to −12.1 eV, and can pull its centre too, which comes out at −3.76 eV, so neither is given as a value."]}, "run_times": {"this_property": ["Our DFT code, r²SCAN+rVV10 single point with density of states (16 atoms, 147 k-points, 784-point k-mesh for the density of states): 81 s on 16 vCPUs (Intel Xeon)."]}}